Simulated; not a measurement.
{"formula": "SrCaCuGeSi2", "space_group": "Fmmm", "property": "Bader charges", "method": {"name": "r²SCAN, with Bader's analysis of the density", "program": "our DFT code", "known_error": "In our tests on over 100 crystals, our DFT code's and VASP's mean charges of an element differed by 0.01 e in the median, and by about 0.3 e at most, in perchlorates, where our DFT code's match a calculation with all the electrons."}, "notes": ["A Bader charge is not an oxidation state: in a salt it's usually smaller, and in an alloy it also counts how the atoms share the space.", "Our own script averages the atoms' charges, and gives any maximum of the density on a bond between two like atoms of a non-metal or metalloid to those atoms.", "Electrons between the atoms, as in an electride, count as an atom's unless the density has a maximum there."], "values": {"mean_charges_e": {"Sr": 1.36, "Ca": 1.43, "Cu": -0.51, "Ge": -0.99, "Si": -0.64}, "mean_basin_volumes_Å3": {"Sr": 18.7, "Ca": 14.9, "Cu": 20.2, "Ge": 27.8, "Si": 24.8}}, "structure": {"cell": {"a": 8.208, "b": 9.044, "c": 14.129}, "sites": [["Sr", "8h", 0, 0.245, 0], ["Ca", "8f", 0.25, 0.25, 0.25], ["Cu", "8i", 0, 0, 0.3366], ["Ge", "8i", 0, 0, 0.1706], ["Si", "16n", 0.2443, 0, 0.416]], "relaxed_in": "r²SCAN", "starting_structure": "a calculated one from the Open Quantum Materials Database"}, "ground_state": {"method": "r²SCAN", "program": "our DFT code", "energy_above_hull_meV_per_atom": 14, "magnetic_order": "none"}, "run_times": {"this_property": ["Our DFT code, r²SCAN single point with Bader charges (12 atoms, 360 k-points): 17 s on 16 vCPUs (AMD EPYC)."]}}